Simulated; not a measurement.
{"formula": "YSeCl", "space_group": "Pmmn", "property": "effective masses", "method": {"name": "r²SCAN+rVV10 without spin–orbit coupling or phonons, as the bare bands' conductivity masses, averaged over each edge's carriers at 300 K", "program": "The DFT code and BoltzTraP2 26.3.1", "known_error": "In our tests against HSE06 with spin–orbit coupling, r²SCAN's mean masses were 8% off for the electrons of 12 semiconductors and 13% off for the holes of nine, which were mostly too light."}, "notes": ["The layers lie in the ab plane.", "A carrier's mass is the harmonic mean over directions.", "The distance to the next band is the least at one k-point, among the states within 0.1 eV of the edge.", "Coordinates of k are in the reciprocal axes of the conventional cell.", "The remaining notes are on the crystal's structure and ground state.", "The gap in r²SCAN+rVV10 is typically 20 to 30% too narrow, by our tests."], "caution": "The crystal's structure or ground state is in some doubt; see the notes after the results.", "values": {"electron_mass_mₑ": 1.2, "electron_masses_by_direction_mₑ": {"along a": 1.0, "along b": 1.2, "along c": 1.5}, "electron_mass_within_layers_mₑ": 1.1, "electron_density_of_states_mass_mₑ": 2.9, "effective_density_of_conduction_states_at_300_K_per_cm3": 1.3e+20, "conduction_bottom_at": "near k = (0.44, 0.06, 0)", "distance_to_the_next_conduction_band_eV": 0.0, "hole_mass_mₑ": 0.76, "hole_masses_by_direction_mₑ": {"along a": 0.39, "along b": 0.75, "along c": 31}, "hole_mass_within_layers_mₑ": 0.51, "hole_density_of_states_mass_mₑ": 1.5, "effective_density_of_valence_states_at_300_K_per_cm3": 4.6e+19, "valence_top_at": "zone-boundary point k = (0, 0, 0.5)", "distance_to_the_next_valence_band_eV": 0.13}, "structure": {"origin_choice": 2, "cell": {"a": 4.042, "b": 5.61, "c": 7.55}, "sites": [["Y", "2a", 0.25, 0.25, 0.1571], ["Se", "2b", 0.25, 0.75, 0.1121], ["Cl", "2b", 0.25, 0.75, 0.6137]], "relaxed_in": "r²SCAN+rVV10", "starting_structure": "a calculated one, made by putting other elements into a structure from the Materials Project or the Crystallography Open Database and relaxing it with the learned potential PET-OMat"}, "ground_state": {"method": "r²SCAN+rVV10", "program": "dft", "energy_above_hull_meV_per_atom": 11, "magnetic_order": "none"}, "notes_on_the_results": {"notes": ["The remaining notes are on the crystal's structure and ground state.", "Learned potentials relaxed some other structures of this formula and put them higher, and DFT didn't calculate them, so one may still be lower."]}, "run_times": {"this_property": ["r²SCAN+rVV10 single point with band energies, 2 runs (6 atoms, 48 k-points): 4 s (bands at 1 k-point) and 8 s (bands at 69 k-points) on 4 vCPUs.", "r²SCAN+rVV10 single point with band energies, 5 runs (6 atoms, 48 k-points): from 4 s (bands at 272 k-points) to 8 s (bands at 320 k-points) on 16 vCPUs (Intel Xeon), summing to 33 s.", "BoltzTraP2, band interpolation and Boltzmann transport (6 atoms, 5 bands, 806 irreducible k-points): 41 s on 4 vCPUs (AMD EPYC).", "Together these used 12 vCPU-minutes."]}}